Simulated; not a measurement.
{"material": "amorphous Si₄₅H₃₉C₁₆ at 2.186 g/cm³", "nominal_atomic_percent": {"C": 16.0, "H": 39.0, "Si": 45.0}, "how_its_cells_were_made": "Learned potentials (NEPs) cooled 6 melts of about 138 atoms (starting temperature 3000 to 3300 K) at 6.7 to 7.1 K/ps, at the stated density. Of several coolings of each, the amorphous one of lowest energy was annealed by the learned potential PET-MAD. The amorphous ones were 6 from NEP89. VASP, in r²SCAN+rVV10 without spin, then relaxed each glass's atoms at 0 K. Springs hindered gas molecules from forming while it was hot. The density is an input. So fast a quench leaves far more dangling bonds than a real film has, and the composition may really crystallise or unmix.", "caution": "Some of these results are doubtful; see the notes after them.", "remarks": ["Some of these results are doubtful; see the notes after them."], "cell": "Number 2 of 6. One cell's values scatter about the glass's.", "atoms_in_the_cell": {"C": 22, "H": 54, "Si": 62}, "structure": {"method": "A learned potential's quench, last relaxed in r²SCAN+rVV10 by our DFT code.", "cubic_cell_side_angstrom": 11.61, "positions_angstrom": {"C": [[5.33, 2.68, 6.51], [4.96, 1.15, 3.19], [10.74, 0.03, 5.03], [4.66, 1.3, 6.39], [2.71, 7.34, 6.26], [0.28, 9.28, 6.86], [2.26, 5.29, 8.78], [10.82, 4.44, 7.74], [0.12, 4.59, 6.54], [2.87, 8.07, 4.95], [6.9, 11.22, 5.08], [10.32, 7.05, 5.51], [7.76, 5.64, 6.44], [3.11, 1.48, 8.81], [1.94, 11.47, 5.8], [9.61, 0.46, 8.03], [7.85, 0.7, 5.64], [4.44, 3.71, 7.16], [6.0, 8.28, 5.83], [6.07, 7.8, 4.4], [5.71, 8.98, 3.51], [8.99, 9.6, 6.0]], "H": [[2.83, 10.92, 6.08], [10.09, 5.25, 7.77], [1.87, 4.91, 7.85], [3.22, 10.5, 3.24], [4.3, 10.79, 4.96], [3.58, 7.57, 4.3], [8.25, 5.1, 7.24], [6.71, 5.38, 6.43], [2.16, 6.41, 6.1], [0.09, 10.05, 7.62], [5.54, 5.79, 8.07], [3.21, 9.1, 5.08], [4.58, 3.73, 8.24], [0.05, 1.99, 6.66], [4.83, 9.46, 3.93], [1.62, 0.45, 6.66], [10.13, 6.05, 5.88], [0.55, 5.58, 6.49], [0.94, 3.87, 6.57], [2.14, 4.53, 9.56], [0.66, 9.61, 4.11], [5.38, 6.96, 4.24], [9.86, 11.18, 8.63], [8.31, 3.24, 6.29], [9.19, 9.54, 4.92], [6.19, 5.13, 4.48], [11.31, 7.08, 5.05], [3.39, 3.52, 6.96], [3.61, 1.5, 6.13], [5.38, 6.96, 1.98], [5.61, 3.02, 5.51], [11.39, 4.49, 8.66], [0.53, 2.55, 9.14], [2.19, 0.56, 4.99], [3.09, 4.55, 5.25], [6.27, 2.63, 7.06], [7.06, 7.41, 4.16], [3.33, 5.44, 8.64], [3.67, 7.05, 6.69], [2.48, 1.88, 8.02], [4.66, 4.71, 6.79], [11.19, 4.44, 5.61], [7.36, 1.07, 6.55], [9.57, 7.25, 4.74], [2.46, 0.93, 9.49], [5.01, 8.7, 6.03], [7.88, 6.71, 6.6], [0.53, 11.58, 8.5], [3.54, 2.32, 9.35], [8.21, 5.37, 5.49], [10.27, 3.5, 7.72], [6.12, 7.49, 6.57], [1.92, 8.12, 4.43], [10.5, 1.09, 8.07]], "Si": [[7.14, 9.7, 6.23], [6.43, 9.05, 11.57], [1.01, 5.78, 0.58], [6.4, 4.45, 3.19], [2.75, 4.14, 3.88], [6.41, 11.6, 9.23], [2.07, 6.01, 2.67], [3.55, 9.71, 8.65], [6.02, 2.38, 11.02], [3.46, 0.18, 2.54], [11.05, 4.16, 0.06], [5.37, 8.41, 9.52], [6.98, 10.32, 3.4], [8.28, 1.27, 9.13], [11.05, 1.84, 5.31], [11.26, 7.81, 0.47], [10.67, 4.03, 2.39], [8.52, 3.44, 3.1], [2.91, 8.01, 1.7], [7.08, 9.55, 8.52], [4.26, 3.39, 0.48], [1.86, 8.42, 7.54], [1.57, 6.97, 9.32], [5.16, 8.45, 1.84], [0.37, 10.91, 9.82], [3.48, 0.11, 0.21], [5.94, 6.12, 9.45], [2.33, 10.13, 10.64], [6.39, 0.5, 2.1], [8.97, 9.72, 2.45], [4.41, 0.35, 8.06], [10.2, 8.42, 6.75], [8.72, 2.36, 5.17], [7.87, 7.14, 0.54], [9.61, 7.58, 2.05], [11.06, 0.64, 11.39], [4.63, 5.49, 11.28], [10.38, 9.32, 10.29], [9.09, 4.43, 10.45], [0.69, 2.96, 3.7], [9.06, 8.26, 8.77], [7.63, 3.62, 0.43], [5.74, 0.06, 11.46], [8.56, 1.36, 2.07], [8.81, 0.79, 11.4], [9.36, 11.41, 6.27], [8.24, 6.47, 9.96], [7.33, 3.39, 9.24], [1.25, 9.4, 0.98], [11.36, 6.22, 2.68], [1.64, 1.48, 2.29], [5.21, 0.33, 4.92], [0.27, 11.37, 1.73], [0.51, 2.49, 10.62], [4.62, 2.99, 2.81], [10.15, 11.51, 3.23], [2.39, 2.17, 0.23], [10.95, 6.94, 9.98], [2.83, 6.91, 11.28], [6.41, 5.52, 1.16], [0.51, 10.4, 5.36], [8.6, 10.1, 0.13]]}}, "density": {"method": "It's an input.", "g_per_cm3": 2.19}, "pressure": {"method": "The static pressure at that density, in r²SCAN+rVV10 by our DFT code.", "known_error": "It was within 1.5 GPa of VASP's in 19 films. It depends on the quench, and isn't a prediction of a deposited film's stress.", "gpa": 6.7}, "thermal_conductivity": {"method": "Calculated by the harmonic theory of Allen and Feldman, in r²SCAN+rVV10 without spin, by our plane-wave PAW DFT code. That relaxed the cell's atoms again at its volume, to 0.003 eV/Å, and found its force constants by perturbation theory, at 500 eV and the k-point (¼, ¼, ¼). They were interpolated to 4×4×4 wavevectors. The long-ranged forces of the Born charges are left out in this cell, where the filled and empty levels at that k-point, which may be a defect's, lie within 0.5 eV, and the levels there are smeared by 0.05 eV. A mode's diffusivity sums its couplings to the others by the heat flux, and we gave that sum's delta function a Gaussian's standard deviation of 1.2 meV, which is four spacings of the lower half of the modes. The modes have Bose–Einstein statistics, and the structure is frozen at every temperature. Anharmonicity, the long free paths of sound waves, any electrons' heat and a film's interfaces are left out.", "known_error": "It failed its check, and can read far too low. For 17 films of silicon nitride, silicon and carbon at room temperature, it gave a median 0.7 of the measured value, and 0.4 to 1.0 for eight in ten. It told them apart no better than one constant does. Hydrogenated silicon came out at a third of the measured value, and a bulk diamond-like carbon at under a tenth. Three carbon films read 0.8 to 1.5 at room temperature, and 0.4 to 0.9 at 100 K.", "at_300_k_w_per_m_k": 0.587, "along_x_y_and_z_at_300_k_w_per_m_k": [0.673, 0.533, 0.554], "by_temperature_w_per_m_k": {"100 K": 0.345, "150 K": 0.454, "200 K": 0.52, "250 K": 0.56, "300 K": 0.587, "400 K": 0.617, "500 K": 0.634, "600 K": 0.643}}, "notes_on_the_results": {"caution": ["Some or all of this glass's cells have partly unmixed, into domains about as wide as a cell. So the values can depend on the cell's size, and needn't be a uniform glass's."], "remarks": ["The cells together hold free molecules, which a real film might lose: 3 C2H6, 1 C3H8, 3 CH4."]}, "run_times": ["r²SCAN+rVV10 relaxation, perturbation theory and Allen–Feldman sums in our DFT code (138 atoms): 1,389 s on 16 vCPUs (AMD EPYC)."]}